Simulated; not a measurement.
{"formula": "Sc6PTe3Se2", "space_group": "C2/m", "property": "relaxed structure and formation energy", "method": {"name": "r²SCAN", "program": "dft", "known_error": "On compounds other than oxides and halides in our tests, it missed measured formation enthalpies by 0.06 eV per atom and volumes by 1.6% on average. Its competing phases and elements may have used any of our builds. Put on one zero, their energies agreed within 0.13 meV per atom in nine of ten, but about one magnetic run in fifty ended in another state."}, "notes": ["A learned potential took the relaxation's first steps, and DFT finished it. No distortion of lower symmetry was looked for, except any that an order of spins or orbitals brings, so the crystal may be unstable against one.", "The values with spin–orbit coupling rest on a further run, with no atom moved. All the others leave it out.", "The hull is built from a list of measured and predicted phases of these elements, in the same method. Most of those were relaxed by a learned potential and then loosely by DFT, which in a few left the potential's cell as it was.", "In our tests the cohesive energies of 22 transition metals missed by 0.4 eV per atom on average, and a compound carries its elements' errors in proportion.", "The states at the Fermi level are averaged over about 0.1 eV.", "A label such as Sc1 counts that element's sites, in the structure's order.", "Our list of phases has no other structure of this formula, so none was compared."], "values": {"formation_energy_eV_per_atom": -1.592, "energy_above_hull_meV_per_atom": 20, "cohesive_energy_eV_per_atom": 4.88, "band_gap_eV": 0.0, "states_at_fermi_level_per_eV_per_atom": 0.52, "unenhanced_sommerfeld_coefficient_mJ_per_K2_per_mol_of_atoms": 1.24, "density_g_per_cm3": 5.15, "volume_Å3_per_atom": 22.62, "magnetic_order": "none", "formation_energy_with_spin_orbit_eV_per_atom": -1.587, "band_gap_with_spin_orbit_eV": 0.0, "states_at_fermi_level_with_spin_orbit_per_eV_per_atom": 0.52, "dimensions_of_bonding": 3, "is_polar": false, "nearest_neighbours_Å": {"Sc–P": 2.54, "Sc–Se": 2.76, "Sc–Te": 2.93}, "neighbours": {"Sc1": "1 P at 2.55 Å, 2 Se at 2.77 Å, 3 Te (2 at 2.96 and 1 at 3.11 Å) and 4 Sc (2 at 3.51 and 2 at 3.67 Å) [ScPSe₂Te₃ octahedron, angles 83 to 97°]", "Sc2": "1 P at 2.54 Å, 2 Se at 2.76 Å, 3 Te (1 at 2.93, 1 at 2.94 and 1 at 3.08 Å) and 4 Sc at 3.49 to 3.69 Å [ScPSe₂Te₃ octahedron, angles 81 to 97°]", "P": "6 Sc (4 at 2.54 and 2 at 2.55 Å)", "Te1": "6 Sc (4 at 2.94 and 2 at 3.11 Å)", "Te2": "6 Sc (2 at 2.93, 2 at 2.96 and 2 at 3.08 Å)", "Se": "6 Sc (4 at 2.76 and 2 at 2.77 Å)"}, "lowest_mixture_of_other_formulas": [{"formula": "Sc2TeSe", "space_group": "P6_3/mmc", "share_of_atoms": 0.667, "formation_energy_eV_per_atom": -1.611, "structure_is_by_analogy": true}, {"formula": "Sc2PTe", "space_group": "P6_3/mmc", "share_of_atoms": 0.333, "formation_energy_eV_per_atom": -1.615, "structure_is_by_analogy": true}], "energy_above_that_mixture_meV_per_atom": 20}, "structure": {"cell": {"a": 6.878, "b": 11.934, "c": 6.998, "beta": 109.08}, "sites": [["Sc", "4i", 0.2371, 0, 0.7867], ["Sc", "8j", 0.2237, 0.1545, 0.2094], ["P", "2a", 0, 0, 0], ["Te", "2d", 0, 0.5, 0.5], ["Te", "4h", 0, 0.1721, 0.5], ["Se", "4g", 0, 0.3342, 0]], "relaxed_in": "r²SCAN", "before_relaxation": {"source": "a calculated one from the Alexandria database", "space_group": "C2/m", "cell": {"a": 6.881, "b": 11.925, "c": 7.018, "beta": 109}, "sites": [["Sc", "4i", 0.2383, 0, 0.7869], ["Sc", "8j", 0.2243, 0.1553, 0.2087], ["P", "2a", 0, 0, 0], ["Te", "2d", 0, 0.5, 0.5], ["Te", "4h", 0, 0.1723, 0.5], ["Se", "4g", 0, 0.3344, 0]]}}, "notes_on_the_results": {"notes": ["Through its 1 P, 3 Te and 2 Se, each Sc shares edges with 12 Sc, and corners with 6 Sc (Sc–P/Se/Te–Sc 172 to 180°).", "The formation energy is relative to hcp Sc (ferromagnetic in r²SCAN, unlike the real metal; the moments lower that metal by about 40 meV per Sc atom), black P (measured enthalpies usually start from red P or else from white P, which lies higher), trigonal Te and trigonal Se.", "No lower state came from starting with parallel or opposed spins. The first, coarse run had moments, which died in the relaxation."]}, "run_times": {"relaxation_and_ground_state": ["The learned potential PET-MAD, first guess at the structure, which DFT may not use (12 atoms): 12 s on 4 vCPUs (AMD EPYC).", "r²SCAN single point, 3 runs (12 atoms): from 17 s (5×5×5 k-mesh, light settings) to 28 s (32 k-points, spin-polarised) on 4 vCPUs (AMD EPYC), summing to 67 s.", "r²SCAN single point, 9 runs: from 5 s (12 atoms, 5×5×5 k-mesh, spin-polarised, light settings) to 21 s (24 atoms, 75 k-points, spin-polarised, light settings) on 16 vCPUs (AMD EPYC), summing to 1.8 min.", "r²SCAN relaxation, 2 runs (12 atoms, 160 k-points, spin-polarised, 5 steps): 17 to 32 s each on 16 vCPUs (AMD EPYC).", "r²SCAN single point with band energies (12 atoms, 192 k-points, bands at 272 k-points): 18 s on 16 vCPUs (AMD EPYC).", "r²SCAN single point with density of states (12 atoms, 80 k-points, 640-point k-mesh for the density of states): 12 s on 16 vCPUs (AMD EPYC).", "r²SCAN+SOC single point with density of states (12 atoms, 80 k-points, 640-point k-mesh for the density of states): 50 s on 16 vCPUs (AMD EPYC).", "Together these used 69 vCPU-minutes."]}}